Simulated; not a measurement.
{"formula": "La2Pd3AuSn4", "space_group": "P-4m2", "property": "plasma frequency and Fermi velocity", "method": {"name": "r²SCAN", "program": "The DFT code and BoltzTraP2 26.3.1", "known_error": "In our tests on 28 metals, its plasma frequencies missed the measured ones by 13% in the median and were mostly too high, most of all in the magnets Fe and FeSn, at 1.7 and 2.6 times the measured."}, "notes": ["BoltzTraP2 interpolated the bands from 594 irreducible k-points. The sums over the Fermi surface are at 300 K, without spin–orbit coupling. The plasma frequency is Drude's, unscreened. All electrons are taken to have one mean free path λ, which isn't calculated. Correlations that make electrons heavier are left out."], "structure": {"cell": {"a": 4.611, "c": 10.844}, "sites": [["La", "2g", 0, 0.5, 0.2441], ["Pd", "1a", 0, 0, 0], ["Pd", "2g", 0, 0.5, 0.6263], ["Au", "1b", 0.5, 0.5, 0], ["Sn", "1c", 0.5, 0.5, 0.5], ["Sn", "1d", 0, 0, 0.5], ["Sn", "2g", 0, 0.5, 0.8669]], "relaxed_in": "r²SCAN", "starting_structure": "a calculated one from the Alexandria database"}, "values": {"plasma_frequency_eV": 4.82, "rms_fermi_velocity_1e5_m_per_s": 6.94, "resistivity_times_mean_free_path_1e-16_ohm_m2": 15.1, "lowest_plasma_frequency_eV": 4.2, "highest_plasma_frequency_eV": 5.1, "resistivity_times_mean_free_path_along_best_axis_1e-16_ohm_m2": 13.4, "resistivity_times_mean_free_path_along_worst_axis_1e-16_ohm_m2": 19.9}, "ground_state": {"method": "r²SCAN", "program": "dft", "energy_above_hull_meV_per_atom": 0, "magnetic_order": "none"}, "notes_on_the_results": {"notes": ["The plasma frequency is 5.10 eV in the ab plane and 4.20 along c, with a root mean square of 4.82. On their own k-mesh, these sums have 0.43 states per eV and atom at the Fermi level.", "The resistivity times λ is 13.4 × 10⁻¹⁶ Ω m² in the ab plane and 19.9 along c, with a harmonic mean of 15.1."]}, "run_times": {"this_property": ["r²SCAN single point with band energies (10 atoms, 196 k-points, bands at 40 k-points): 29 s on 4 vCPUs (AMD EPYC).", "r²SCAN single point with band energies, 6 runs (10 atoms, 196 k-points): from 16 s (bands at 98 k-points) to 40 s (bands at 320 k-points) on 16 vCPUs (AMD EPYC), summing to 3.2 min.", "BoltzTraP2, band interpolation and Boltzmann transport, 4 runs (10 atoms, 6 bands): from 6 s (40 irreducible k-points) to 8 s (594 irreducible k-points) on 4 vCPUs (AMD EPYC), summing to 28 s.", "Together these used 55 vCPU-minutes."]}}